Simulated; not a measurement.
{"formula": "Ba2SrCaS4", "space_group": "P2/m", "property": "band gap under pressure", "method": {"name": "r²SCAN+rVV10, from cells of slightly less and more volume with the shape and atoms relaxed, at 0 K", "program": "dft", "known_error": "In our tests of r²SCAN on nine mostly stiff crystals without moments, the gap's dE/d ln V was on average 1.0 eV from the measured one and its dE/dP 7 meV per GPa, though a soft crystal's error per GPa can be many times that."}, "notes": ["The remaining notes are on the crystal's structure and ground state.", "The gap in r²SCAN+rVV10 is typically 20 to 30% too narrow, by our tests."], "values": {"gap_slope_with_pressure_meV_per_GPa": -39.6, "gap_slope_with_log_volume_eV": 2.04, "least_direct_gap_slope_with_log_volume_eV": 2.0, "hydrostatic_bulk_modulus_GPa": 51.5}, "structure": {"cell": {"a": 7.484, "b": 4.322, "c": 7.523, "beta": 109.35}, "sites": [["Ba", "1a", 0, 0, 0], ["Ba", "1e", 0.5, 0.5, 0], ["Sr", "1f", 0, 0.5, 0.5], ["Ca", "1g", 0.5, 0, 0.5], ["S", "2m", 0.2496, 0, 0.7309], ["S", "2n", 0.2631, 0.5, 0.2725]], "relaxed_in": "r²SCAN+rVV10", "starting_structure": "a calculated one from the Alexandria database"}, "ground_state": {"method": "r²SCAN+rVV10", "program": "dft", "energy_above_hull_meV_per_atom": 39, "band_gap_eV": 2.48, "magnetic_order": "none"}, "notes_on_the_results": {"notes": ["With 2% less and more volume (steps of 0.02 in ln V), and the shape and atoms relaxed, the pressure changes by +1.07 and −0.99 GPa, which is a bulk modulus of 51.5 GPa. Each 1% of volume changes a by 0.35%, b by 0.35% and c by 0.31%, and the angles too.", "The r²SCAN+rVV10 gap changes by −42 meV when squeezed and by +40 meV when stretched, so dE/d ln V is 2.04 eV and dE/dP is −39.6 meV per GPa.", "The least direct gap changes by −41 meV when squeezed and by +39 meV when stretched, so its dE/d ln V is 2.00 eV and its dE/dP is −38.9 meV per GPa."]}, "run_times": {"this_property": ["r²SCAN+rVV10 relaxation in a fixed cell, 7 runs (8 atoms, 168 k-points): from 7 s (1 step) to 13 s (3 steps) on 16 vCPUs (AMD EPYC), summing to 70 s.", "r²SCAN+rVV10 single point with band energies, 3 runs (8 atoms, 48 k-points, bands at 46 k-points): 12 to 14 s each on 4 vCPUs (AMD EPYC), summing to 39 s.", "Together these used 21 vCPU-minutes."]}}